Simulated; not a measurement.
{"formula": "NaBH4", "space_group": "P4_2/nmc", "property": "Bader charges", "method": {"name": "r²SCAN, with Bader's analysis of the density", "program": "our DFT code", "known_error": "In our tests on over 100 crystals, our DFT code's and VASP's mean charges of an element differed by 0.01 e in the median, and by about 0.3 e at most, in perchlorates, where our DFT code's match a calculation with all the electrons."}, "notes": ["A Bader charge is not an oxidation state: in a salt it's usually smaller, and in an alloy it also counts how the atoms share the space.", "Our own script averages the atoms' charges, and gives any maximum of the density on a bond between two like atoms of a non-metal or metalloid to those atoms.", "The remaining notes are on the crystal's structure and ground state.", "The gap in r²SCAN is typically 20 to 30% too narrow, by our tests."], "caution": "The crystal's structure or ground state is in some doubt; see the notes after the results.", "values": {"mean_charges_e": {"Na": 0.9, "B": 1.79, "H": -0.67}, "mean_basin_volumes_Å3": {"Na": 9.3, "B": 3.8, "H": 10.1}}, "structure": {"origin_choice": 2, "cell": {"a": 4.294, "c": 5.803}, "sites": [["Na", "2a", 0.75, 0.25, 0.75], ["B", "2b", 0.75, 0.25, 0.25], ["H", "8g", 0.25, 0.5175, 0.6295]], "relaxed_in": "r²SCAN", "starting_structure": "a calculated one from the Materials Project"}, "ground_state": {"method": "r²SCAN", "program": "our DFT code", "energy_above_hull_meV_per_atom": 0, "magnetic_order": "none"}, "notes_on_the_results": {"notes": ["The remaining notes are on the crystal's structure and ground state.", "The crystal's relaxation began in space group P-42_1c with 12 atoms in the primitive cell, and ended within 0.03 Å of the higher symmetry of space group P4_2/nmc."]}, "run_times": {"this_property": ["Our DFT code, r²SCAN single point with Bader charges (12 atoms, 360 k-points): 15 s on 4 vCPUs (AMD EPYC)."]}}